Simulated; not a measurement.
{"formula": "AgIn2AsS2", "space_group": "I-4m2", "property": "point defect", "of": {"defect": "Gd on Ag's site"}, "method": {"name": "r²SCAN+rVV10 supercell at one k-point, searched from several starting structures in PBEsol, corrected for its size, and set against HSE06's band edges, with the 4f electrons of Gd held in the core, as many as Gd³⁺ has, but put in the valence for a final correction to the energy", "program": "VASP 6.6.1, with our DFT code for the band edges and the permittivity, and pydefect 0.10.1 for the correction", "known_error": "This sort of defect wasn't checked systematically, but donors' levels deeper than 0.1 eV were 0.4 eV from measured ones on average, and anion vacancies' 0.6 eV; any level at which the 4f shell of Gd gains or loses an electron is missing, and so is any charge that needs one; formation energies were 0.5 eV off for Schottky and Frenkel pairs, nearly all in halides, and a like calculation of neutral oxygen vacancies was 0.8 eV off. The correction for Gd's 4f electrons hasn't been checked against measurement."}, "notes": ["The remaining notes are on the crystal's structure and ground state.", "r²SCAN+rVV10 puts Cu's and Ag's filled d levels too high, so such a compound's gap is typically 0.6 to 1.1 eV too narrow, and can close."], "caution": "Some of these results are doubtful; see the notes after them.", "structure": {"cell": {"a": 4.153, "c": 17.762}, "sites": [["Ag", "2a", 0, 0, 0], ["In", "4e", 0, 0, 0.3378], ["As", "2c", 0, 0.5, 0.25], ["S", "4f", 0, 0.5, 0.5826]], "relaxed_in": "r²SCAN+rVV10", "starting_structure": "a calculated one, made by putting other elements into a structure from the Materials Project or the Crystallography Open Database and relaxing it with the learned potential PET-OMat"}, "values": {"host_band_gap_eV": 0.8, "stable_charges": [2, 1, 0], "further_charges_may_be_stable": true, "transition_levels": [{"charges": "+2/+1", "above_valence_band_eV": 0.76, "below_conduction_band_eV": 0.04, "kind": "shallow donor"}, {"charges": "+1/0", "above_valence_band_eV": 0.79, "below_conduction_band_eV": 0.01, "kind": "shallow donor"}], "formation_energy_with_fermi_level_at_valence_band_top_eV": {"+2": 0.1, "+1": 0.86, "0": 1.65}, "formation_energy_with_fermi_level_in_mid_gap_eV": 0.9, "growth_for_these_energies": {"favours_the_defect": "most", "chemical_potentials_from_elements_at_0_K_eV": {"Gd": -4.77, "Ag": 0.0}, "in_equilibrium_with": ["the phases into which the crystal would decompose, in its place", "elemental Ag", "elemental As", "solid InAs from the Materials Project", "solid AgIn₅S₈ from the Materials Project", "solid Gd₃InS₆ from the Materials Project"]}}, "ground_state": {"method": "r²SCAN+rVV10", "program": "our DFT code", "energy_above_hull_meV_per_atom": 54, "magnetic_order": "none"}, "notes_on_the_results": {"notes": ["Charges from +2 to 0 were calculated, in a supercell of 54 atoms whose images lie 12.5 Å apart. There, at one mean-value k-point, away from Γ, VASP relaxed ten defect structures with PBEsol, and then, with r²SCAN+rVV10, the best at each charge that the defect held. A relaxation stops, often at its first step in the second functional, once it is predicted to gain under 4 meV more in the first or 8 meV in the second, and that gain is counted. One that runs out of steps may have up to 50 meV left. The size correction (after Kumagai and Oba) uses a static permittivity of 9.9 to 12.2 by axis, from our DFT code's perturbation theory with r²SCAN. That functional gives this crystal a direct gap of only 0.28 eV, so the permittivity is a rough one, from a coarse k-mesh that avoids the points of high symmetry.", "Aligned by the mean electrostatic potential, HSE06's valence-band top lies 0.35 eV below r²SCAN+rVV10's, and its conduction-band bottom 0.22 eV above r²SCAN+rVV10's, whose gap is 0.23 eV with the supercell's settings. Unless it is said below, a deep level stays put while those edges move, so its depth changes by that edge's shift.", "The level (+2/+1) is shallow: no deeper state of its electron was found by a search that began in PBEsol, and a hydrogen-like model with a calculated band mass of 0.093 free-electron masses binds it by roughly 0.039 eV. The level (+1/0) is shallow: no deeper state of its electron was found by a search that began in PBEsol, and a hydrogen-like model with a calculated band mass of 0.093 free-electron masses binds it by under 0.01 eV.", "At a charge of +2, it has 4 S at 2.64 Å, where Ag had 4 S at 2.54 Å.", "These energies put the crystal 54 meV per atom above its competing phases of other formulas, so it is taken as level with them, which narrows the chemical potentials' range or fixes them.", "The 4f electrons of Gd are held in the core, so any band edge, level or trapping that they would bring is left out. But the competing phases have those electrons in the valence. So VASP repeated the finished supercell that way at a charge of +2, with the atoms held and seven more unpaired electrons, and likewise the ferromagnetic metal. That moved the formation energy by +0.20 eV at +2, which the energies here include. The change at +2 is taken to hold at charges of +1 and 0 too, where Gd's own state is much the same. No run was made at a negative charge, since the search stops where PBEsol shows no level of the defect's own for more electrons, so such a state isn't ruled out.", "No growth is in equilibrium with so unstable a crystal. Its own atoms' chemical potentials are on average 0.05 eV higher than those that are used, and one element's may be many times that, which would shift the formation energies, but not the levels.", "With so narrow a gap in r²SCAN the bands are far from parabolic, so the band mass is rough, and so is a shallow level's depth. Only the nearest neighbours are listed, so longer bonds may be left out."]}, "run_times": {"this_property": ["Our DFT code, r²SCAN single point, 2 runs (6 atoms): 6 s (64 k-points) and 10 s (243 k-points) on 4 vCPUs (Intel Xeon).", "Our DFT code, r²SCAN single point with band energies, 3 runs (6 atoms, 144 k-points): from 9 s (bands at 3 k-points) to 32 s (bands at 87 k-points) on 4 vCPUs, summing to 57 s.", "Our DFT code, HSE06 single point, 2 runs (6 atoms, 147 k-points): 35 to 60 s each on 16 vCPUs (AMD EPYC).", "Our DFT code, HSE06 single point with band energies (6 atoms, 147 k-points, bands at 3 k-points): 84 s on 16 vCPUs (AMD EPYC).", "Our DFT code, r²SCAN single point with band energies (6 atoms, 147 k-points, bands at 4 k-points): 7 s on 4 vCPUs (AMD EPYC).", "Our DFT code, r²SCAN DFPT permittivity and Born charges with their ground state (6 atoms, 64 k-points): 3.4 min on 4 vCPUs (AMD EPYC).", "Our DFT code, r²SCAN DFPT Γ-point phonons with their ground state (6 atoms, 64 k-points): 12 min on 4 vCPUs (AMD EPYC).", "pydefect, finite-size charge corrections, 7 runs: 2 to 3 s each on 4 vCPUs, summing to 15 s.", "Its runs, timed or not, include those on the perfect crystal, and any on an element, but not those behind its hull of competing phases."]}}